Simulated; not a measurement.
{"formula": "Pb2O(CO3)", "space_group": "P2_12_12_1", "property": "vacancy", "of": {"defect": "C vacancy", "charge": 0}, "method": {"name": "r²SCAN supercell, relaxed in a fixed cell", "program": "dft", "known_error": "In 25 pure metals the vacancy's energy was 0.3 eV from the measured one on average and up to 1.1 eV off, and five vacancies other than O's in compounds with a gap were 0.2 to 1.1 eV too low; no alloy or metallic compound was checked, and of magnetic compounds only two oxides, whose O vacancies were 0.3 and 0.9 eV too high."}, "notes": ["It is in a supercell of 84 atoms that repeats every 10.6 Å.", "In the compound the chemical potential of C is at most its element's, and wherever it is lower, the vacancy costs less by as much.", "Only the neutral defect was calculated, though in a crystal with a gap a charged one may cost less.", "The values leave out spin–orbit coupling.", "The remaining notes are on the crystal's structure and ground state.", "The gap in r²SCAN is typically 20 to 30% too narrow, by our tests.", "With spin–orbit coupling a gap in r²SCAN is usually too narrow, so it needn't be nearer the real one than the gap without."], "values": {"formation_energy_with_its_atom_put_in_its_element_eV": 6.27, "the_same_with_no_atom_moved_eV": 9.67, "element_as": "graphite (space group P6_3/mmc)", "change_of_net_moment_muB": 0.0}, "structure": {"cell": {"a": 5.154, "b": 9.412, "c": 9.29}, "sites": [["Pb", "4a", 0.0116, 0.0479, 0.0745], ["Pb", "4a", 0.0454, 0.2393, 0.6536], ["C", "4a", 0.0093, 0.5037, 0.1069], ["O", "4a", 0.0159, 0.4933, 0.9676], ["O", "4a", 0.0429, 0.8172, 0.0683], ["O", "4a", 0.2072, 0.9997, 0.3264], ["O", "4a", 0.2237, 0.517, 0.1768]], "relaxed_in": "r²SCAN", "starting_structure": "a measured one from the Crystallography Open Database"}, "ground_state": {"method": "r²SCAN", "program": "dft", "energy_above_hull_meV_per_atom": 0, "magnetic_order": "none"}, "notes_on_the_results": {"notes": ["Relaxing moves the nearest atoms: 3 O by between 1.06 Å inwards and 0.10 Å outwards. The distances that shorten by 0.4 Å or more, to under 3.6 Å, are 2 O–O from 2.23 to 1.44 Å, 1 O–Pb from 4.39 to 3.14 Å, 1 O–Pb from 3.88 to 3.28 Å and 1 O–Pb from 4.21 to 3.41 Å.", "The crystal's gap in r²SCAN is 3.88 eV, and the vacancy leaves 2.0 electrons in it, about 0.9 eV above the valence band.", "A learned potential (PET-OMat) gave DFT its first guess. It also pushed the atoms around this vacancy to look for other minima, and the lowest that it reached in that way led DFT to the form that counts. Such a search can miss a still lower one. From the undistorted crystal, DFT reached the same energy. Six further starting structures for DFT had a new bond between two of the vacancy's anions, or one anion moved into the empty site. Those gave no clearly lower form. Also relaxed: the same site from its first guess, 0.17 eV higher (its largest move is O's 1.00 Å, its shortest new contact is O–O at 1.44 Å and its highest filled level lies about 1.0 eV above the valence band); the same site from a starting structure with an anion in the empty site, 0.22 eV higher (its largest move is O's 0.98 Å, its shortest new contact is O–O at 1.44 Å and its highest filled level lies about 1.0 eV above the valence band)."]}, "run_times": {"this_property": ["The learned potential PET-OMat, relaxations of a supercell with a vacancy (83 atoms, 1 defect position): 3.7 min on 16 vCPUs (AMD EPYC).", "r²SCAN relaxation in a fixed cell, 10 runs (8 k-points): from 42 s (83 atoms, 11 steps) to 2.4 min (83 atoms, 13 steps) on 16 vCPUs, summing to 13 min.", "r²SCAN single point, 20 runs (83 atoms): from 15 s (8 k-points) to 85 s (8 k-points, spin-polarised) on 16 vCPUs, summing to 20 min.", "r²SCAN single point, 2 runs (28 atoms): 46 s (24 k-points) and 62 s (36 k-points) on 4 vCPUs (Intel Xeon).", "r²SCAN single point (83 atoms, 8 k-points, spin-polarised): 8.3 min on 4 vCPUs (Intel Xeon).", "Together these used 11 vCPU-hours.", "Its runs, timed or not, include those on the perfect crystal, but not any shared ones behind its element's energy."]}}